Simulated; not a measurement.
{"material": "amorphous SiO₂/largely crystalline HfO₂ with an oxide layer of 75% B and 25% Li", "family": "dipole layers between amorphous silica and largely crystalline hafnia", "design": {"dopant": "Li", "codopant": "B", "share": 75}, "added_cations_1e14_per_cm2": {"B": 5.44, "Li": 1.81}, "method": "Learned potentials made this structure. NEP89 quenched the two films, and PET-MAD relaxed them, and then, with every mass set to 25 u, melted the middle of the stack at 5000 K, held it at 3200 K for 4.5 ps, cooled it to 1400 K in 9 ps and then to 100 K, and relaxed it. r²SCAN at 500 eV (PAW, Γ point, dipole correction) then relaxed it for up to 12 steps, towards 0.12 eV/Å. Atoms tagged 0 stayed where the potentials put them, and those tagged 2 moved as one body. The undoped stacks' and crystalline oxides' values were calculated beforehand in the DFT code, with the same PAW files. A threshold shift is the vacuum step of a blank, which is the same stack with a layer of HfO₂, less this stack's.", "check_against_measurements": "This method missed its check: for six elements, differences between mean shifts were 0.32 V off, where 0.25 was allowed and predicting no change gives 0.44. That supports a large change's direction, and not its size. The other quantities are unchecked. No measured shift was compared for B. No measured shift was compared for Li.", "limits": "There is no silicon channel, gate metal or fixed charge, and the layer was put at the interface by hand. The potentials have no explicit long-range electrostatics. PET-MAD's energies favour large dipoles more than r²SCAN's do, so it probably exaggerates differences between layers. The slab's free faces can set its gap. The melt's height is fixed by an assumed volume for each oxide, which the added thickness mostly repeats.", "note": "This is one small glass. Its step scatters from glass to glass by 0.6 to 1.2 V, depending on the layer, so only the mean of many is a prediction. A state's shares are as the DFT code divides it among the atoms, and another division would give other shares.", "zero_of_the_shifts": "The blank only adds HfO₂ to HfO₂, which should shift nothing, yet its vacuum step lies 0.26 ± 0.05 V from that of the stack with no layer, for an unknown cause. So the zero of these shifts is unsure by about that much, and those from the blank were mostly more negative than the measured ones.", "threshold_shift_of_all_cells_V": {"mean": -0.619, "standard_error": 0.096, "cells": 128, "mean_from_the_stack_with_no_layer": -0.355}, "r2SCAN": {"vacuum_step_hafnia_less_silica_eV": -1.844, "slab_gap_eV": 3.903, "highest_filled_state_shares": {"Si": 0.03, "O": 0.95, "Hf": 0.01, "B": 0.02, "Li": 0.0}, "lowest_empty_state_shares": {"Si": 0.0, "O": 0.39, "Hf": 0.61, "B": 0.0, "Li": 0.0}, "threshold_shift_V": 0.425, "largest_force_left_eV_per_angstrom": 0.078, "dopants": {"B": {"effective_coordination_number": 3.28, "oxygen_bond_angstrom": 1.403, "share_of_its_oxygens_on_Si": 0.6, "share_of_its_oxygens_on_Hf": 0.45}, "Li": {"effective_coordination_number": 3.96, "oxygen_bond_angstrom": 2.045, "share_of_its_oxygens_on_Si": 0.38, "share_of_its_oxygens_on_Hf": 0.62}}, "Si_O_Si_bridges": 41, "oxygens_on_one_Si": 14, "O_O_bonds": 0}, "structure_from_the_learned_potentials": {"cell_angstrom": [10.5, 10.5, 28.0], "elements": "Si O O Si Si Si Si O O Si Si O Si O O O O O O Si O O Si O O O O Si O Si O Si O O O O O O Si O O O Si O Si O Si Si O Si O Si Si O O Si O O O O O O O Si O Si O O O O O O O O O Hf Hf Hf O O O Hf O Hf O Hf O Hf Hf Hf O O O Hf O O Hf Hf O O Hf Hf O O O Hf O O Hf O O Hf O O O O O Hf Hf O O Hf O O Hf O O Hf Hf O O O O O O O O O O O Hf O O O O B O O B B B O Li O B O Li O O B O O", "tags": "000110000011010101110110011001011111011101001111100011011110010010101010121212222212222122112112112121211122111211212122112212222111211211211122111111111111111111", "positions_angstrom": [[0.76, 0.581, 5.749], [4.452, 4.374, 7.915], [8.65, 3.185, 6.638], [1.295, 3.69, 13.992], [9.596, 4.608, 10.4], [4.683, 7.5, 6.448], [5.706, 1.906, 5.841], [0.191, 9.733, 6.455], [2.17, 0.05, 5.096], [8.631, 1.666, 6.049], [6.118, 8.563, 9.872], [4.715, 7.757, 10.236], [9.533, 9.768, 7.598], [5.83, 5.354, 15.229], [4.379, 6.017, 5.835], [1.299, 7.261, 12.426], [1.183, 1.844, 6.674], [2.758, 1.329, 11.413], [9.904, 3.288, 11.356], [10.02, 9.632, 10.588], [5.341, 3.475, 5.576], [5.656, 9.968, 9.081], [8.132, 7.935, 13.982], [3.704, 10.429, 7.351], [3.813, 7.754, 7.804], [4.776, 2.321, 12.773], [0.343, 5.535, 10.736], [9.352, 4.511, 7.242], [2.787, 3.875, 5.938], [0.466, 6.788, 13.753], [4.206, 8.718, 5.458], [7.357, 4.428, 12.057], [8.663, 10.218, 11.172], [6.164, 5.138, 12.857], [7.127, 2.321, 14.215], [6.937, 2.956, 11.618], [7.197, 1.58, 5.298], [8.012, 9.35, 13.31], [3.587, 3.393, 9.027], [8.129, 5.184, 10.854], [8.646, 0.603, 7.291], [3.655, 3.758, 10.627], [1.56, 3.396, 6.885], [2.054, 3.38, 8.43], [3.371, 8.084, 9.368], [0.704, 5.181, 13.874], [0.871, 7.04, 10.877], [3.466, 2.694, 11.902], [2.959, 9.609, 9.87], [7.62, 7.162, 7.597], [9.89, 1.242, 5.055], [4.726, 0.668, 8.381], [6.378, 1.931, 12.805], [2.407, 3.422, 12.895], [8.622, 8.436, 7.594], [2.458, 10.255, 11.323], [6.991, 7.389, 9.1], [4.014, 1.82, 9.223], [1.669, 3.272, 15.506], [9.582, 4.357, 8.838], [0.354, 4.46, 6.606], [10.124, 7.997, 10.532], [4.675, 0.869, 5.121], [4.265, 4.461, 6.29], [10.211, 10.044, 9.027], [3.661, 10.243, 5.726], [2.13, 7.166, 9.85], [8.454, 5.859, 7.013], [1.063, 7.458, 15.099], [5.608, 1.663, 7.458], [6.725, 8.794, 11.335], [6.298, 7.531, 6.71], [9.917, 5.052, 19.321], [6.524, 1.584, 22.942], [7.606, 8.588, 19.021], [5.086, 1.583, 21.416], [3.114, 7.154, 15.522], [10.341, 5.078, 21.412], [6.198, 10.332, 21.13], [8.968, 5.077, 22.88], [3.672, 6.838, 20.937], [10.336, 1.583, 21.414], [9.624, 2.914, 16.856], [5.083, 8.584, 21.422], [3.67, 10.336, 20.934], [7.671, 10.332, 22.514], [8.93, 3.323, 20.929], [3.522, 7.071, 18.749], [7.674, 6.831, 22.515], [7.674, 3.328, 22.512], [3.23, 9.518, 12.539], [3.88, 7.477, 13.624], [3.712, 8.588, 22.894], [0.569, 8.326, 17.556], [4.888, 8.578, 19.26], [8.924, 6.833, 20.93], [3.493, 10.431, 18.842], [8.861, 10.389, 18.735], [1.272, 8.583, 22.942], [10.105, 8.449, 19.303], [2.421, 6.833, 22.519], [6.124, 1.545, 17.629], [6.207, 3.331, 21.121], [7.099, 3.246, 16.806], [4.632, 7.299, 17.032], [3.421, 3.201, 18.787], [0.957, 3.331, 21.121], [6.529, 5.079, 22.942], [8.9, 3.299, 18.721], [7.157, 6.79, 17.243], [8.491, 5.446, 15.69], [2.423, 3.331, 22.516], [3.075, 5.148, 15.641], [10.066, 1.602, 19.283], [0.95, 6.833, 21.128], [2.264, 8.881, 18.756], [0.948, 10.334, 21.128], [8.525, 6.602, 18.943], [2.419, 10.334, 22.518], [8.964, 8.583, 22.885], [7.397, 4.856, 18.772], [6.23, 8.712, 17.598], [3.714, 1.583, 22.891], [3.679, 3.329, 20.933], [5.945, 4.952, 17.23], [6.199, 6.834, 21.131], [1.277, 5.08, 22.942], [10.335, 8.584, 21.414], [5.09, 5.08, 21.418], [10.304, 10.137, 17.326], [4.762, 3.185, 17.326], [2.085, 6.909, 17.395], [8.92, 10.334, 20.928], [4.557, 5.23, 18.99], [4.876, 1.583, 19.318], [6.524, 8.582, 22.945], [2.16, 4.155, 17.64], [2.382, 1.501, 18.466], [1.271, 1.586, 22.943], [7.581, 1.677, 18.961], [8.46, 3.494, 15.333], [10.38, 2.813, 13.708], [3.718, 5.082, 22.887], [8.964, 1.578, 22.887], [4.856, 10.37, 17.352], [3.403, 8.798, 13.704], [9.405, 7.072, 13.432], [3.144, 9.184, 14.978], [9.65, 3.38, 12.676], [7.53, 9.866, 12.033], [2.324, 4.227, 16.286], [0.849, 10.108, 11.406], [0.601, 1.615, 17.52], [6.618, 0.458, 12.278], [8.447, 6.738, 16.308], [6.698, 7.145, 13.818], [5.277, 7.649, 12.289], [8.615, 4.173, 13.16], [9.581, 6.903, 17.255], [6.223, 5.869, 14.055], [7.362, 10.39, 17.217], [8.336, 7.974, 15.589]]}, "structure_after_r2SCAN": {"cell_angstrom": [10.5, 10.5, 28.0], "elements": "Si O O Si Si Si Si O O Si Si O Si O O O O O O Si O O Si O O O O Si O Si O Si O O O O O O Si O O O Si O Si O Si Si O Si O Si Si O O Si O O O O O O O Si O Si O O O O O O O O O Hf Hf Hf O O O Hf O Hf O Hf O Hf Hf Hf O O O Hf O O Hf Hf O O Hf Hf O O O Hf O O Hf O O Hf O O O O O Hf Hf O O Hf O O Hf O O Hf Hf O O O O O O O O O O O Hf O O O O B O O B B B O Li O B O Li O O B O O", "tags": "000110000011010101110110011001011111011101001111100011011110010010101010121212222212222122112112112121211122111211212122112212222111211211211122111111111111111111", "positions_angstrom": [[0.76, 0.581, 5.749], [4.452, 4.374, 7.915], [8.65, 3.185, 6.638], [1.257, 3.696, 13.925], [9.609, 4.622, 10.381], [4.683, 7.5, 6.448], [5.706, 1.906, 5.841], [0.191, 9.733, 6.455], [2.17, 0.05, 5.096], [8.631, 1.666, 6.049], [6.111, 8.56, 9.831], [4.7, 7.786, 10.232], [9.533, 9.768, 7.598], [5.71, 5.476, 15.103], [4.379, 6.017, 5.835], [1.292, 7.26, 12.414], [1.183, 1.844, 6.674], [2.669, 1.41, 11.348], [9.915, 3.265, 11.272], [10.017, 9.653, 10.56], [5.341, 3.475, 5.576], [5.662, 9.962, 9.049], [8.078, 7.963, 13.835], [3.704, 10.429, 7.351], [3.813, 7.754, 7.804], [4.736, 2.32, 12.695], [0.346, 5.552, 10.731], [9.352, 4.511, 7.242], [2.787, 3.875, 5.938], [0.399, 6.787, 13.698], [4.206, 8.718, 5.458], [7.341, 4.41, 11.966], [8.651, 10.268, 11.089], [6.159, 5.094, 12.79], [7.074, 2.323, 14.114], [6.902, 2.954, 11.504], [7.197, 1.58, 5.298], [8.012, 9.404, 13.219], [3.59, 3.397, 9.01], [8.141, 5.204, 10.816], [8.646, 0.603, 7.291], [3.656, 3.807, 10.593], [1.56, 3.396, 6.885], [2.054, 3.38, 8.43], [3.362, 8.118, 9.357], [0.617, 5.178, 13.852], [0.86, 7.064, 10.862], [3.429, 2.742, 11.848], [2.954, 9.648, 9.858], [7.62, 7.162, 7.597], [9.89, 1.242, 5.055], [4.726, 0.668, 8.381], [6.335, 1.942, 12.7], [2.397, 3.503, 12.843], [8.622, 8.436, 7.594], [2.427, 10.326, 11.285], [6.976, 7.366, 9.091], [4.026, 1.827, 9.227], [1.63, 3.248, 15.431], [9.582, 4.357, 8.838], [0.354, 4.46, 6.606], [10.103, 8.016, 10.535], [4.675, 0.869, 5.121], [4.265, 4.461, 6.29], [10.248, 10.041, 9.005], [3.661, 10.243, 5.726], [2.11, 7.212, 9.832], [8.454, 5.859, 7.013], [0.967, 7.491, 15.038], [5.608, 1.663, 7.458], [6.746, 8.809, 11.273], [6.298, 7.531, 6.71], [9.878, 5.106, 19.112], [6.468, 1.641, 22.728], [7.566, 8.657, 18.816], [5.03, 1.64, 21.202], [3.087, 7.154, 15.385], [10.286, 5.135, 21.198], [6.142, 10.388, 20.916], [8.913, 5.134, 22.666], [3.616, 6.895, 20.723], [10.28, 1.639, 21.199], [9.605, 2.964, 16.675], [5.028, 8.641, 21.208], [3.614, 10.393, 20.72], [7.616, 10.388, 22.3], [8.875, 3.379, 20.715], [3.48, 7.131, 18.563], [7.618, 6.887, 22.301], [7.619, 3.384, 22.298], [3.217, 9.652, 12.523], [3.898, 7.609, 13.558], [3.657, 8.645, 22.68], [0.532, 8.36, 17.282], [4.849, 8.647, 19.059], [8.868, 6.889, 20.716], [3.468, 10.484, 18.608], [8.842, 10.438, 18.508], [1.216, 8.64, 22.727], [10.073, 8.483, 19.064], [2.366, 6.889, 22.305], [6.094, 1.595, 17.42], [6.151, 3.388, 20.907], [7.077, 3.31, 16.661], [4.579, 7.354, 16.852], [3.388, 3.236, 18.594], [0.902, 3.387, 20.907], [6.474, 5.135, 22.728], [8.849, 3.35, 18.52], [7.1, 6.828, 17.099], [8.37, 5.477, 15.518], [2.367, 3.387, 22.302], [2.985, 5.16, 15.471], [10.026, 1.652, 19.073], [0.895, 6.889, 20.914], [2.235, 8.958, 18.465], [0.893, 10.39, 20.914], [8.496, 6.656, 18.745], [2.363, 10.39, 22.304], [8.909, 8.639, 22.671], [7.354, 4.907, 18.616], [6.211, 8.774, 17.39], [3.658, 1.64, 22.677], [3.624, 3.386, 20.719], [5.905, 4.998, 17.081], [6.143, 6.89, 20.917], [1.222, 5.137, 22.728], [10.28, 8.64, 21.2], [5.034, 5.137, 21.204], [10.269, 10.183, 17.098], [4.716, 3.236, 17.13], [2.037, 6.905, 17.256], [8.865, 10.39, 20.714], [4.538, 5.288, 18.81], [4.843, 1.624, 19.108], [6.469, 8.638, 22.73], [2.118, 4.236, 17.517], [2.359, 1.553, 18.244], [1.216, 1.643, 22.729], [7.537, 1.719, 18.76], [8.427, 3.521, 15.18], [10.379, 2.785, 13.614], [3.662, 5.138, 22.672], [8.908, 1.634, 22.673], [4.833, 10.423, 17.126], [3.344, 8.904, 13.671], [9.35, 7.072, 13.337], [2.986, 9.222, 14.939], [9.651, 3.339, 12.583], [7.522, 9.905, 11.943], [2.259, 4.251, 16.162], [0.83, 10.121, 11.397], [0.583, 1.636, 17.268], [6.576, 0.47, 12.18], [8.354, 6.768, 16.142], [6.653, 7.173, 13.621], [5.271, 7.814, 12.238], [8.606, 4.13, 13.055], [9.519, 6.935, 17.039], [6.174, 5.908, 13.922], [7.342, 10.445, 17.008], [8.204, 8.017, 15.447]]}, "run_times": ["melt and quench of 2 cells with the learned potential PET-MAD, 64 runs (162 atoms): 2,270 to 5,914 s each on 4 vCPUs (AMD EPYC, Intel Xeon).", "r²SCAN relaxation, 128 runs (162 atoms): 100 to 643 s each on 16 vCPUs (AMD EPYC, Intel Xeon).", "HSE06 single point, 4 runs (162 atoms): 391 to 588 s each on 16 vCPUs (AMD EPYC)."]}